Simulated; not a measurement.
{"formula": "Rb4Bi3SbSe8", "space_group": "R-3m", "property": "Bader charges", "method": {"name": "r²SCAN+rVV10, with Bader's analysis of the density", "program": "our DFT code", "known_error": "In our tests on over 100 crystals, our DFT code's and VASP's mean charges of an element differed by 0.01 e in the median, and by about 0.3 e at most, in perchlorates, where our DFT code's match a calculation with all the electrons."}, "notes": ["A Bader charge is not an oxidation state: in a salt it's usually smaller, and in an alloy it also counts how the atoms share the space.", "Our own script averages the atoms' charges, and gives any maximum of the density on a bond between two like atoms of a non-metal or metalloid to those atoms.", "The values leave out spin–orbit coupling.", "The remaining notes are on the crystal's structure and ground state.", "Without spin–orbit coupling, the gap in r²SCAN+rVV10 of a compound of Pb, Bi or Po can be far wider than the real one, as it is in PbTe and Bi₂Te₃.", "With spin–orbit coupling a gap in r²SCAN+rVV10 is usually too narrow, so it needn't be nearer the real one than the gap without."], "values": {"mean_charges_e": {"Rb": 0.78, "Bi": 1.19, "Sb": 1.08, "Se": -0.97}, "mean_basin_volumes_Å3": {"Rb": 28.4, "Bi": 24.0, "Sb": 22.9, "Se": 36.5}}, "structure": {"cell": {"a": 8.522, "c": 23.898}, "sites": [["Rb", "3a", 0, 0, 0], ["Rb", "9e", 0.5, 0, 0], ["Bi", "9d", 0.5, 0, 0.5], ["Sb", "3b", 0, 0, 0.5], ["Se", "6c", 0, 0, 0.2354], ["Se", "18h", 0.1642, 0.8358, 0.568]], "relaxed_in": "r²SCAN+rVV10", "starting_structure": "a calculated one from the Alexandria database"}, "ground_state": {"method": "r²SCAN+rVV10", "program": "our DFT code", "energy_above_hull_meV_per_atom": 12, "magnetic_order": "none"}, "run_times": {"this_property": ["Our DFT code, r²SCAN+rVV10 single point with Bader charges (16 atoms, 108 k-points): 12 s on 16 vCPUs (Intel Xeon)."]}}